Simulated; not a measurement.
{"formula": "NaFe2Mo3O12", "space_group": "P-1", "property": "refractive index and optical absorption", "method": {"name": "r²SCAN+U by independent particles, moved to HSE06's gap, without excitons, local fields, phonons or spin–orbit coupling", "program": "dft", "known_error": "We have no test on magnets, and in our tests on 54 other crystals with direct gaps over 1.2 eV, it missed the refractive index measured below the gap by 3% on average."}, "notes": ["Those differ slightly, which adds to the error of any difference between the runs, and can by itself fail a check.", "In a magnet one shift for all transitions is crude, and those within an ion's own shell, which colour many such crystals, are missing.", "HSE06 can hold up moments and open a false gap in a compound that is really a metal, as many with one d electron or a mixed valence are.", "The onsets share the error of HSE06's gap. In our tests on 44 magnetic insulators of 3d metals, HSE06 missed the measured gap, mostly an edge of absorption, by 0.7 eV on average, and was usually too wide.", "The remaining notes are on the crystal's structure and ground state.", "In our tests on oxides, the gap in r²SCAN with a U missed measured ones by 0.5 eV on average, and was about as often too wide as too narrow.", "r²SCAN+U can choose the wrong magnetic order, or give one to a crystal that really has none."], "structure": {"cell": {"a": 6.828, "b": 6.884, "c": 11.704, "alpha": 77.03, "beta": 76.6, "gamma": 88.94}, "sites": [["Na", "2i", 0.1849, 0.11, 0.3705], ["Fe", "2i", 0.3088, 0.7947, 0.9069], ["Fe", "2i", 0.3198, 0.1873, 0.6889], ["Mo", "2i", 0.2041, 0.7052, 0.2422], ["Mo", "2i", 0.2492, 0.255, 0.9998], ["Mo", "2i", 0.3451, 0.7473, 0.6035], ["O", "2i", 0.0074, 0.7504, 0.9289], ["O", "2i", 0.0191, 0.1659, 0.7137], ["O", "2i", 0.1499, 0.842, 0.5385], ["O", "2i", 0.1723, 0.4505, 0.2922], ["O", "2i", 0.2835, 0.7612, 0.0797], ["O", "2i", 0.2768, 0.0962, 0.895], ["O", "2i", 0.3054, 0.4914, 0.66], ["O", "2i", 0.3297, 0.4993, 0.9196], ["O", "2i", 0.3505, 0.8638, 0.7305], ["O", "2i", 0.3871, 0.7959, 0.3035], ["O", "2i", 0.3862, 0.1755, 0.1122], ["O", "2i", 0.4184, 0.2024, 0.5012]], "relaxed_in": "r²SCAN+U (U = 2.5 eV on Fe and 2.7 eV on Mo)", "starting_structure": "a measured one from the Crystallography Open Database"}, "values": {"refractive_index_at_long_wavelengths": 2.11, "electronic_permittivity": 4.45, "refractive_index_at_589_nm": 2.12, "refractive_index_at_589_nm_by_polarisation": {"at 25° from b": 2.08, "at 39° from c": 2.13, "at 3° from a": 2.16}, "birefringence_at_long_wavelengths": 0.077, "birefringence_at_589_nm": 0.08, "abbe_number": null, "onset_of_direct_absorption_at_1_per_μm_eV": 1.08, "onset_above_band_gap_eV": 0.11, "onset_of_direct_absorption_at_10_per_μm_eV": 3.84, "direct_absorption_at_589_nm_per_μm": 0, "efficiency_of_an_ideal_solar_cell_0.5_μm_thick_by_direct_absorption_percent": 13.3}, "ground_state": {"method": "r²SCAN+U", "program": "dft", "energy_above_hull_meV_per_atom": 9, "magnetic_order": "antiferromagnetic"}, "notes_on_the_results": {"notes": ["Every transition is moved up by 0.43 eV, which makes the least direct gap 0.96 eV, as in HSE06. That is also its band gap.", "The transition across r²SCAN+U's least direct gap is forbidden or nearly so: its Kane energy 2|p|²/m is under 0.01 eV. No transition at that point up to 3.0 eV higher has a mean Kane energy of 1 eV.", "Some polarisation reaches 1 per μm at 1.05 eV, and each has done so by 2.94 eV. But they don't all reach it at once until 3.17 eV.", "Up to 8 eV, the mean ε₂, smoothed by 0.1 eV, has peaks of 0.74 at 1.2 eV, 0.31 at 1.9 eV and 6.2 at 5.6 eV.", "The mean index doesn't rise from 656 nm to 486, where it is 2.23 and 2.21, so it has no Abbe number.", "Sunlight (AM1.5G) offers 50.2 mA/cm² above the band gap of 0.96 eV, of which a film 500 nm thick on a mirror, with no reflection at its front, absorbs 22.1. With only the radiative loss of a perfect absorber with that gap, a film's efficiency would be 13.3%."]}, "run_times": {"this_property": ["HSE06 single point with band energies (72 atoms, 9 k-points, bands at 1 k-point, spin-polarised): 3.0 min on 32 vCPUs (AMD EPYC).", "PBEsol+U single point, 2 runs (72 atoms, 9 k-points, spin-polarised): 46 s to 1.8 min each on 4 vCPUs (Intel Xeon).", "PBEsol+U search for the lowest filling of the orbitals (72 atoms, 9 k-points, spin-polarised, light settings): 4.7 min on 16 vCPUs (AMD EPYC).", "HSE06 single point with band energies (72 atoms, 9 k-points, bands at 1 k-point, spin-polarised): 52 min on 32 vCPUs (AMD EPYC).", "r²SCAN+U single point with independent-particle optics (72 atoms, 48 k-points, 12-point k-mesh for the optics, 629 bands, k·p interpolation between the k-points, spin-polarised): 5.1 min on 16 vCPUs (AMD EPYC).", "r²SCAN+U single point with independent-particle optics (72 atoms, 48 k-points, 1 k-point for the optics, 192 empty bands, spin-polarised): 14 min on 16 vCPUs (AMD EPYC).", "Together these used 36 vCPU-hours."]}}